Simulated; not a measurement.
{"formula": "Li2HgPuCl8", "space_group": "P2/m", "property": "relaxed structure and formation energy", "method": {"name": "r²SCAN+U (U = 1 eV on Pu)", "program": "dft", "known_error": "On 18 oxides and halides of Np and Pu in our tests, each left out of the fit of its elements' energies, it missed measured formation enthalpies by 0.04 eV per atom on average, but, partly against estimated enthalpies, it put some halides 0.05 to 0.27 too low."}, "notes": ["A learned potential took the relaxation's first steps, and DFT finished it. No distortion of lower symmetry was looked for, except any that an order of spins or orbitals brings, so the crystal may be unstable against one.", "The values with spin–orbit coupling rest on a further run, with no atom moved and the spins started along c. All the others leave it out.", "The hull is built from a list of measured and predicted phases of these elements, in the same method. Most of those were relaxed by a learned potential and then loosely by DFT, which in a few left the potential's cell as it was.", "The energies of the metals with a U, and of O₂, F₂ and Cl₂, each have a shift that is fitted to measured formation enthalpies.", "The density takes Pu's mass number as 244.", "A label such as Cl1 counts that element's sites, in the structure's order.", "The formation energy is relative to bcc Li, solid Hg, Pu's fitted energy and Cl₂'s fitted energy.", "Our list of phases has no other structure of this formula, so none was compared.", "The moments on plutonium are the spins alone, without the orbital moment, which opposes the spin and is usually as large or larger. The real moments on plutonium, and their order, may be quite different, or they may vanish.", "Plutonium has no stable isotope, so this crystal is radioactive.", "The formation energy isn't corrected for spin–orbit coupling.", "In our tests on NpO₂ and PuO₂, the gap in r²SCAN+U was 0.9 to 1.4 eV too narrow (against the measured gaps in McCleskey et al., J. Appl. Phys. 113, 013515, 2013).", "r²SCAN+U can choose the wrong magnetic order, or give one to a crystal that really has none."], "caution": "Some of these results are doubtful; see the notes after them.", "structure": {"cell": {"a": 6.068, "b": 8.173, "c": 6.112, "beta": 94.1}, "sites": [["Li", "2i", 0, 0.2463, 0], ["Hg", "1g", 0.5, 0, 0.5], ["Pu", "1h", 0.5, 0.5, 0.5], ["Cl", "2m", 0.2263, 0, 0.1892], ["Cl", "2n", 0.2098, 0.5, 0.1722], ["Cl", "4o", 0.2679, 0.2739, 0.6838]], "relaxed_in": "r²SCAN+U (U = 1 eV on Pu)", "before_relaxation": {"source": "a calculated one from the Alexandria database", "space_group": "P2/m", "cell": {"a": 6.11, "b": 8.249, "c": 6.225, "beta": 95.19}, "sites": [["Li", "2i", 0, 0.2464, 0], ["Hg", "1g", 0.5, 0, 0.5], ["Pu", "1h", 0.5, 0.5, 0.5], ["Cl", "2m", 0.2141, 0, 0.1929], ["Cl", "2n", 0.2079, 0.5, 0.1744], ["Cl", "4o", 0.2809, 0.2757, 0.6871]]}}, "values": {"formation_energy_eV_per_atom": -1.696, "energy_above_hull_meV_per_atom": 30, "band_gap_eV": 1.39, "gap_is_direct": false, "least_direct_gap_eV": 1.41, "density_g_per_cm3": 4.08, "volume_Å3_per_atom": 25.2, "magnetic_order": "ferromagnetic", "kind_of_order_is_decided_in_this_method": false, "net_moment_μB_per_formula_unit": 4.0, "band_gap_with_spin_orbit_eV": 1.43, "dimensions_of_bonding": 3, "is_polar": false, "nearest_neighbours_Å": {"Hg–Cl": 2.43, "Pu–Cl": 2.57, "Li–Cl": 2.61}, "neighbours": {"Li": "6 Cl (2 at 2.61, 2 at 2.62 and 2 at 2.65 Å) [LiCl₆ octahedron, angles 75 to 102°]", "Hg": "6 Cl (2 at 2.43 and 4 at 2.91 Å, the nearest two 180° apart)", "Pu": "6 Cl (2 at 2.57 and 4 at 2.62 Å) [PuCl₆ octahedron]", "Cl1": "1 Hg at 2.43 Å and 2 Li at 2.65 Å", "Cl2": "1 Pu at 2.57 Å and 2 Li at 2.61 Å", "Cl3": "1 Li at 2.62 Å, 1 Pu at 2.62 Å and 1 Hg at 2.91 Å"}, "lowest_mixture_of_other_formulas": [{"formula": "Li2PuCl6", "space_group": "P4_2/mnm", "share_of_atoms": 0.75, "formation_energy_eV_per_atom": -2.042, "structure_is_from": "Alexandria"}, {"formula": "HgCl2", "space_group": "Pnma", "share_of_atoms": 0.25, "formation_energy_eV_per_atom": -0.78, "structure_is_from": "the Materials Project"}], "energy_above_that_mixture_meV_per_atom": 30}, "notes_on_the_results": {"notes": ["The lowest orders that were compared lie within 1 meV per magnetic atom of each other, so in this method the crystal would order only below about 10 K, if at all, unless other pairs of spins couple more strongly.", "Through its 6 Cl, Li shares edges with 2 Li, and corners with 4 Hg and 4 Pu. Through its 6 Cl, Hg shares edges with 2 Pu, and corners with 8 Li. Through its 6 Cl, Pu shares edges with 2 Hg, and corners with 8 Li.", "The magnetic order is undecided, since the lowest states are too close to rank with confidence.", "Occupations of the f shells' natural orbitals, out of 1 for each spin, with U = 1 eV on Pu: Pu, majority 0.99 × 4, 0.20, 0.18, 0.09 and minority 0.12, 0.11, 0.10, 0.04 × 2, 0.03, 0.00. These 5f orbitals are found without spin–orbit coupling, which would mix them, so the real states are combinations of them.", "The electrons with a U may settle in several states, and this is the lowest that a search found in this cell.", "The band gap is indirect, from a point near k = (0.26, 0.5, 0.27) to the zone-boundary point k = (0.5, 0, 0). Both edges of the gap belong to the majority spin. The least direct gap within one spin lies at a point near k = (0.3, 0.5, 0.25). Here k is in the reciprocal axes of the conventional cell."]}, "run_times": {"relaxation_and_ground_state": ["The learned potential PET-OMat, first guess at the structure, which DFT may not use (12 atoms): 7 s on 4 vCPUs (AMD EPYC).", "r²SCAN+U single point, 12 runs (spin-polarised): from 27 s (12 atoms, 3×3×3 k-mesh, light settings) to 4.2 min (12 atoms, 36 k-points) on 4 vCPUs (Intel Xeon), summing to 16 min.", "r²SCAN+U single point, 4 runs (spin-polarised): from 21 s (24 atoms, 18 k-points, light settings) to 94 s (24 atoms, 72 k-points) on 16 vCPUs (Intel Xeon), summing to 3.4 min.", "r²SCAN+U search for the lowest filling of the orbitals, 2 runs (12 atoms, 8 k-points, spin-polarised, light settings): 36 s to 5.1 min each on 4 vCPUs (Intel Xeon).", "r²SCAN+U relaxation (12 atoms, 36 k-points, spin-polarised, 14 steps): 3.4 min on 16 vCPUs (Intel Xeon).", "r²SCAN+U single point with band energies, 3 runs (12 atoms, 144 k-points, spin-polarised): from 41 s (bands at 55 k-points) to 87 s (bands at 100 k-points) on 16 vCPUs (Intel Xeon), summing to 2.8 min.", "r²SCAN+U single point with band energies (12 atoms, 24 k-points, bands at 17 k-points, spin-polarised): 52 s on 4 vCPUs (Intel Xeon).", "r²SCAN+U+SOC single point with band energies (12 atoms, 24 k-points, bands at 17 k-points): 2.0 min on 16 vCPUs (Intel Xeon).", "Together these used 4.6 vCPU-hours."]}}